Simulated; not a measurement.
{"formula": "RbK2Mn2F7", "space_group": "I4/mmm", "property": "infrared spectrum", "method": {"name": "r²SCAN+U (U = 1.7 eV on Mn), from the harmonic vibrations at Γ and the Born charges, with those charges from Berry phases, and with the electronic permittivity in HSE06", "program": "dft", "known_error": "In our tests of r²SCAN on 200 measured infrared and Raman lines of 41 crystals, half of the frequencies were within 1.6% and nine in ten within 7%, soft ones worst, but no intensity was compared with a measurement; none of those tests was on a magnet."}, "notes": ["In our tests HSE06's electronic permittivity was 5% below the measured one in MnO, and 7 to 25% below PBEsol+U's in four oxides.", "By symmetry, the optical modes are 4A1g + B1g + 5Eg, seen in Raman spectra alone; 5A2u + 6Eu, seen in infrared spectra alone; and B2u, seen in neither.", "Only a few kinds of bond are examined in naming a mode's motion, so it may also stretch others.", "The magnetic order has less symmetry than the atoms, and the modes are averaged over its domains, so any splitting that it causes is left out.", "The lines are at their harmonic, transverse frequencies. Stability away from Γ wasn't calculated. Intensities are areas, averaged over directions and for a mole of the formula as it's written. A relative one has the largest as 100, and is null where symmetry forbids the line. Brackets give the direction of the field that is absorbed. Only the main shares of the kinetic energy are given.", "The remaining notes are on the crystal's structure and ground state.", "In our tests on five chlorides and bromides, the gap in r²SCAN with a U was up to 1.5 eV too narrow. We have tested no fluoride, whose gap may be several eV too narrow.", "r²SCAN+U can choose the wrong magnetic order, or give one to a crystal that really has none."], "structure": {"cell": {"a": 4.213, "c": 21.635}, "sites": [["Rb", "2a", 0, 0, 0], ["K", "4e", 0, 0, 0.1855], ["Mn", "4e", 0, 0, 0.4008], ["F", "2b", 0, 0, 0.5], ["F", "4e", 0, 0, 0.3044], ["F", "8g", 0, 0.5, 0.0986]], "relaxed_in": "r²SCAN+U (U = 1.7 eV on Mn)", "starting_structure": "a calculated one from the Materials Project"}, "values": {"infrared_active_lines": 11, "strongest_line_cm-1": 406, "its_intensity_km_per_mol": 744, "total_intensity_km_per_mol": 2419, "highest_polar_longitudinal_frequency_cm-1": 478, "lines": [{"frequency_cm-1": 62, "symmetry": "Eg", "relative_intensity": null, "raman_active": true, "kinetic_energy": "K 46%, Mn 28%, F 26%"}, {"frequency_cm-1": 75, "symmetry": "Eu (⊥ c)", "relative_intensity": 16, "raman_active": false, "kinetic_energy": "K 63%, Rb 23%"}, {"frequency_cm-1": 87, "symmetry": "Eu (⊥ c)", "relative_intensity": 27, "raman_active": false, "kinetic_energy": "F 49%, Rb 47%"}, {"frequency_cm-1": 89, "symmetry": "Eg", "relative_intensity": null, "raman_active": true, "kinetic_energy": "F 58%, K 32%"}, {"frequency_cm-1": 111, "symmetry": "A2u (∥ c)", "relative_intensity": 2, "raman_active": false, "kinetic_energy": "Rb 78%"}, {"frequency_cm-1": 126, "symmetry": "Eu (⊥ c)", "relative_intensity": 5, "raman_active": false, "kinetic_energy": "F 60%, K 17%, Mn 15%"}, {"frequency_cm-1": 135, "symmetry": "Eg", "relative_intensity": null, "raman_active": true, "kinetic_energy": "F 70%, K 22%"}, {"frequency_cm-1": 143, "symmetry": "A1g", "relative_intensity": null, "raman_active": true, "kinetic_energy": "F 48%, Mn 36%, K 16%"}, {"frequency_cm-1": 149, "symmetry": "B2u", "relative_intensity": null, "raman_active": false, "kinetic_energy": "F 100%"}, {"frequency_cm-1": 153, "symmetry": "A2u (∥ c)", "relative_intensity": 22, "raman_active": false, "kinetic_energy": "K 68%, F 26%"}, {"frequency_cm-1": 154, "symmetry": "B1g", "relative_intensity": null, "raman_active": true, "kinetic_energy": "F 100%"}, {"frequency_cm-1": 155, "symmetry": "Eu (⊥ c)", "relative_intensity": 2, "raman_active": false, "kinetic_energy": "F 96%"}, {"frequency_cm-1": 171, "symmetry": "A1g", "relative_intensity": null, "raman_active": true, "kinetic_energy": "K 77%, Mn 19%"}, {"frequency_cm-1": 179, "symmetry": "Eg", "relative_intensity": null, "raman_active": true, "kinetic_energy": "F 62%, Mn 37%"}, {"frequency_cm-1": 187, "symmetry": "Eu (⊥ c)", "relative_intensity": 69, "raman_active": false, "kinetic_energy": "F 64%, Mn 35%"}, {"frequency_cm-1": 223, "symmetry": "A2u (∥ c)", "relative_intensity": 22, "raman_active": false, "kinetic_energy": "F 56%, Mn 39%"}, {"frequency_cm-1": 271, "symmetry": "A1g", "relative_intensity": null, "raman_active": true, "kinetic_energy": "F 76%, Mn 18%"}, {"frequency_cm-1": 358, "symmetry": "A2u (∥ c)", "relative_intensity": 61, "raman_active": false, "kinetic_energy": "F 81%, Mn 18%", "motion": "stretches Mn–F"}, {"frequency_cm-1": 397, "symmetry": "A2u (∥ c)", "relative_intensity": 0, "raman_active": false, "kinetic_energy": "F 95%", "motion": "stretches Mn–F"}, {"frequency_cm-1": 405, "symmetry": "A1g", "relative_intensity": null, "raman_active": true, "kinetic_energy": "F 72%, Mn 27%", "motion": "stretches Mn–F"}, {"frequency_cm-1": 405, "symmetry": "Eg", "relative_intensity": null, "raman_active": true, "kinetic_energy": "F 84%, Mn 16%", "motion": "stretches Mn–F"}, {"frequency_cm-1": 406, "symmetry": "Eu (⊥ c)", "relative_intensity": 100, "raman_active": false, "kinetic_energy": "F 84%, Mn 16%", "motion": "stretches Mn–F"}]}, "ground_state": {"method": "r²SCAN+U", "program": "dft", "energy_above_hull_meV_per_atom": 0, "magnetic_order": "antiferromagnetic"}, "notes_on_the_results": {"notes": ["The Born charges, as means over directions and each element's atoms, are 1.21 for Rb, 1.18 for K, 2.29 for Mn and −1.16 for F. A line's dipole needn't follow from the mean Born charges, since their principal values run from −1.74 to −0.85 for F."]}, "run_times": {"this_property": ["r²SCAN+U finite-difference Γ-point phonons with their ground state (24 atoms, 32 k-points, spin-polarised): 87 s on 16 vCPUs (AMD EPYC).", "r²SCAN+U single point with Berry-phase polarisation, 17 runs (24 atoms, 4×4×4 k-mesh, spin-polarised): 10 to 68 s each on 16 vCPUs, summing to 8.9 min.", "HSE06 single point (24 atoms, 9 k-points, spin-polarised): 46 s on 16 vCPUs (Intel Xeon).", "HSE06 DFPT permittivity and Born charges with their ground state (24 atoms, 9 k-points, further k-points of its own for the field's response, spin-polarised): 3.5 min on 32 vCPUs (Intel Xeon).", "Together these used 4.8 vCPU-hours."]}}